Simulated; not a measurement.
{"formula": "Pd3Bi4", "space_group": "C2/m", "property": "Bader charges", "method": {"name": "r²SCAN, with Bader's analysis of the density", "program": "our DFT code", "known_error": "In our tests on over 100 crystals, our DFT code's and VASP's mean charges of an element differed by 0.01 e in the median, and by about 0.3 e at most, in perchlorates, where our DFT code's match a calculation with all the electrons."}, "notes": ["Sites are numbered by element in the order of the structure's list, and are given only where an element's atoms differ by 0.05 e or more.", "A Bader charge is not an oxidation state: in a salt it's usually smaller, and in an alloy it also counts how the atoms share the space.", "Our own script averages the atoms' charges, and gives any maximum of the density on a bond between two like atoms of a non-metal or metalloid to those atoms.", "Electrons between the atoms, as in an electride, count as an atom's unless the density has a maximum there.", "The values leave out spin–orbit coupling."], "values": {"mean_charges_e": {"Pd": -0.43, "Bi": 0.33}, "charges_of_unlike_sites_e": {"Bi1": 0.37, "Bi2": 0.28}, "mean_basin_volumes_Å3": {"Pd": 19.4, "Bi": 26.9}}, "structure": {"cell": {"a": 13.344, "b": 4.399, "c": 5.897, "beta": 106.67}, "sites": [["Pd", "2a", 0, 0, 0], ["Pd", "4i", 0.2239, 0, 0.3249], ["Bi", "4i", 0.1721, 0, 0.8148], ["Bi", "4i", 0.4266, 0, 0.6876]], "relaxed_in": "r²SCAN", "starting_structure": "a calculated one from the Alexandria database"}, "ground_state": {"method": "r²SCAN", "program": "our DFT code", "energy_above_hull_meV_per_atom": 17, "magnetic_order": "none"}, "run_times": {"this_property": ["Our DFT code, r²SCAN single point with Bader charges (7 atoms, 576 k-points): 12 s on 16 vCPUs (AMD EPYC)."]}}